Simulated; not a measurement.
{"material": "amorphous Zn₅₁Sn₄₉ oxide", "family": "amorphous oxide semiconductors", "design": {"base": "Sn", "second": "Zn", "second_percent": 51, "third": null, "third_percent": 0, "fourth": null, "fourth_percent": 0}, "nominal_atomic_percent": {"O": 59.84, "Sn": 19.68, "Zn": 20.48}, "method": "One cell of this glass, which learned potentials quenched from the melt and DFT then relaxed. One cell's values scatter about the glass's. Springs kept the hot anions from pairing. So fast a quench leaves more disorder than a real glass has, and the composition may really crystallise or unmix. VASP then calculated the cells in r²SCAN+rVV10 at one k-point, without spin. A cell counts as relaxed if no force is over 0.15 eV/Å. A learned potential proposes how the ions follow a strain or a field, and directions in which it slides are pinned. That can leave one cell's modulus a fifth too high. The moduli are Voigt's averages, an upper bound. Neighbours are counted within 1.32 times the cation's usual distance to its three nearest anions, and their means are over the cations. The mean bond length averages each kind of bond's median. The formation energy is from the elements' crystals and molecules, whose runs had their own cutoff and k-meshes, with no correction. The electrons' responses are plain r²SCAN's. The spectrum is of independent electrons on a finer mesh, with the empty bands raised by HSE06's shift. Tauc's line is fitted where α is 30,000 to 200,000 per cm, and no gap is given where it ends well below the cells' lowest transitions. The index is at 633 nm, from ε∞ in a finite field, with that spectrum's dispersion.", "check_against_measurements": {"summary": "Against measurements on dense films and bulk glasses of oxides and oxynitrides, this method's mean error, and its root-mean-square error in a change, were: density 1% low and 5% (45 cases); Young's modulus 18% low and 21% (29 cases); index 1% high and 3% (34 cases); dielectric constant κ 3% low and 37% (76 cases); Tauc gap 13% low and 23% (31 cases, and 1 with no value). Over amorphous materials of all sorts, they were 1% high and 2% for 50 bond lengths, and 1% high and 13% for 53 coordination numbers. No formation energy or thermal conductivity was compared.", "properties": {"density": {"bar": "met", "least_change_taken_as_resolved": "12%"}, "Young's modulus": {"bar": "missed, with an error in a change of 21% (23% among films), against a bar of 11% and 64% for predicting no change", "least_change_taken_as_resolved": "26%"}, "refractive index": {"bar": "missed, with an error in a change of 4.1% among films, against a bar of 3.5% and 19% for predicting no change", "least_change_taken_as_resolved": "7%"}, "dielectric constant κ": {"bar": "missed, with an error in a change of 37% (45% among films), against a bar of 15% and 90% for predicting no change", "least_change_taken_as_resolved": "57%"}, "mean bond length": {"bar": "missed, with an error in a change of 2.7% among films, against a bar of 2% and 22% for predicting no change", "least_change_taken_as_resolved": "4%"}, "mean coordination number": {"bar": "missed, with an error in a change of 13% (15% among films), against a bar of 10% and 69% for predicting no change", "least_change_taken_as_resolved": "17%"}}}, "atoms_in_the_cell": {"O": 61, "Sn": 20, "Zn": 21}, "density_g_per_cm3": 6.161, "youngs_modulus_gpa": 119.086, "mean_coordination": 5.049, "mean_bond_length_angstrom": 2.037, "formation_energy_ev_per_atom": -1.679, "bulk_modulus_gpa": 111.102, "shear_modulus_gpa": 45.062, "failures": [], "structure_from_the_learned_potential": {"cubic_cell_side_angstrom": 10.853, "positions_angstrom": {"O": [[3.808, 1.922, 1.394], [2.588, 7.803, 7.045], [4.096, 10.809, 7.23], [10.778, 8.394, 2.245], [4.914, 10.081, 2.749], [1.878, 9.919, 5.09], [10.489, 5.385, 3.65], [10.572, 0.926, 6.032], [0.596, 2.954, 0.219], [5.652, 0.458, 4.833], [8.047, 9.766, 5.529], [7.737, 1.491, 6.355], [6.057, 6.589, 7.457], [4.023, 8.783, 9.669], [0.039, 2.596, 8.49], [1.672, 5.663, 9.286], [6.01, 2.51, 3.08], [5.313, 2.73, 6.109], [9.174, 0.419, 9.0], [4.361, 6.537, 4.611], [7.875, 10.651, 3.012], [10.465, 10.752, 3.571], [7.502, 6.3, 9.68], [8.471, 2.359, 3.967], [5.026, 5.629, 1.916], [1.978, 2.716, 6.913], [5.038, 3.446, 9.623], [10.661, 7.933, 5.541], [8.187, 6.092, 1.937], [0.964, 5.147, 6.229], [6.037, 8.209, 0.479], [8.184, 6.833, 6.101], [4.561, 6.155, 9.618], [0.959, 8.256, 10.154], [7.034, 9.143, 8.654], [8.693, 3.663, 9.681], [10.241, 5.843, 0.221], [2.572, 10.277, 1.102], [3.115, 1.559, 4.499], [0.184, 0.43, 0.105], [1.287, 1.988, 2.556], [6.911, 4.054, 7.517], [2.87, 1.248, 9.765], [3.259, 7.77, 1.496], [1.265, 10.323, 8.281], [10.014, 8.555, 8.154], [5.445, 8.733, 5.688], [6.706, 4.951, 4.578], [0.46, 2.817, 4.651], [9.163, 4.142, 6.067], [2.826, 4.526, 4.166], [6.837, 3.999, 0.845], [6.832, 7.749, 3.636], [9.921, 5.851, 7.855], [3.575, 4.892, 6.886], [1.951, 7.082, 4.005], [1.924, 5.089, 1.737], [6.394, 1.126, 8.771], [8.203, 1.41, 0.432], [5.631, 0.021, 0.142], [8.918, 9.464, 0.126]], "Sn": [[7.463, 10.65, 10.061], [1.114, 3.986, 3.222], [5.782, 0.906, 6.831], [8.373, 5.094, 0.233], [8.936, 0.562, 4.82], [7.989, 5.658, 7.817], [1.92, 1.348, 0.747], [2.648, 6.238, 5.714], [4.405, 9.383, 0.879], [7.265, 3.258, 5.468], [10.737, 2.938, 6.542], [4.541, 1.218, 3.168], [6.466, 9.633, 4.136], [9.855, 2.021, 10.158], [10.106, 6.035, 5.621], [5.866, 7.664, 9.349], [6.189, 6.827, 5.358], [3.33, 6.226, 2.79], [10.544, 9.799, 9.628], [1.202, 0.879, 4.388]], "Zn": [[8.44, 8.823, 7.119], [1.632, 1.38, 8.239], [4.721, 1.687, 10.41], [0.828, 8.945, 6.889], [3.473, 3.203, 5.629], [7.613, 1.733, 2.242], [1.501, 8.59, 1.137], [9.464, 9.907, 1.959], [5.025, 4.788, 8.099], [1.97, 4.376, 7.965], [6.93, 2.937, 9.234], [3.206, 10.31, 8.867], [1.069, 4.786, 0.022], [3.609, 9.369, 5.969], [10.748, 6.811, 9.29], [5.06, 4.784, 0.15], [0.739, 8.654, 4.004], [6.561, 7.079, 1.882], [2.806, 7.246, 9.168], [6.348, 4.394, 2.724], [10.045, 6.629, 2.172]]}}, "structure_relaxed_by_dft": {"cubic_cell_side_angstrom": 10.838, "positions_angstrom": {"O": [[3.805, 1.93, 1.399], [2.587, 7.803, 7.041], [4.079, 10.808, 7.227], [10.758, 8.387, 2.225], [4.904, 10.063, 2.752], [1.866, 9.903, 5.098], [10.481, 5.37, 3.637], [10.551, 0.922, 6.03], [0.573, 2.951, 0.247], [5.647, 0.457, 4.831], [8.037, 9.748, 5.516], [7.731, 1.487, 6.345], [6.051, 6.589, 7.453], [4.028, 8.775, 9.663], [0.043, 2.599, 8.483], [1.668, 5.649, 9.268], [6.006, 2.517, 3.105], [5.305, 2.722, 6.104], [9.156, 0.422, 8.981], [4.36, 6.52, 4.603], [7.86, 10.643, 3.0], [10.454, 10.73, 3.567], [7.502, 6.299, 9.67], [8.47, 2.365, 3.956], [5.024, 5.62, 1.916], [1.974, 2.708, 6.887], [5.015, 3.437, 9.612], [10.644, 7.917, 5.524], [8.179, 6.067, 1.954], [0.965, 5.147, 6.205], [6.041, 8.199, 0.476], [8.172, 6.822, 6.092], [4.55, 6.145, 9.611], [0.973, 8.241, 10.126], [7.017, 9.136, 8.634], [8.675, 3.666, 9.655], [10.226, 5.833, 0.22], [2.566, 10.261, 1.118], [3.11, 1.545, 4.498], [0.184, 0.423, 0.103], [1.285, 1.972, 2.556], [6.892, 4.047, 7.505], [2.86, 1.244, 9.756], [3.26, 7.754, 1.493], [1.261, 10.313, 8.269], [9.995, 8.534, 8.14], [5.436, 8.725, 5.682], [6.7, 4.952, 4.577], [0.455, 2.81, 4.645], [9.14, 4.129, 6.051], [2.83, 4.509, 4.144], [6.83, 3.976, 0.843], [6.83, 7.738, 3.637], [9.914, 5.829, 7.832], [3.569, 4.898, 6.872], [1.951, 7.084, 3.993], [1.928, 5.08, 1.73], [6.381, 1.125, 8.762], [8.203, 1.407, 0.435], [5.631, 0.025, 0.161], [8.901, 9.439, 0.116]], "Sn": [[7.449, 10.631, 10.047], [1.116, 3.971, 3.21], [5.776, 0.898, 6.824], [8.358, 5.088, 0.238], [8.92, 0.561, 4.807], [7.982, 5.639, 7.81], [1.915, 1.342, 0.748], [2.645, 6.249, 5.706], [4.402, 9.366, 0.885], [7.248, 3.248, 5.45], [10.715, 2.936, 6.533], [4.536, 1.22, 3.167], [6.458, 9.62, 4.128], [9.838, 2.02, 10.138], [10.085, 6.025, 5.605], [5.857, 7.651, 9.336], [6.181, 6.819, 5.355], [3.326, 6.211, 2.785], [10.528, 9.783, 9.606], [1.198, 0.878, 4.394]], "Zn": [[8.418, 8.8, 7.109], [1.643, 1.38, 8.214], [4.718, 1.681, 10.395], [0.82, 8.944, 6.87], [3.48, 3.207, 5.613], [7.605, 1.749, 2.231], [1.502, 8.568, 1.127], [9.45, 9.9, 1.944], [5.007, 4.783, 8.092], [1.961, 4.377, 7.938], [6.91, 2.937, 9.219], [3.193, 10.283, 8.858], [1.077, 4.777, 0.015], [3.602, 9.366, 5.967], [10.731, 6.793, 9.274], [5.044, 4.774, 0.158], [0.724, 8.655, 3.986], [6.565, 7.073, 1.882], [2.792, 7.244, 9.167], [6.343, 4.395, 2.725], [10.047, 6.614, 2.154]]}}, "run_times": ["melt and quench on the learned potential PET-MAD-S 1.6 (with VASP's single points, to correct its pressure), 6 runs (100 to 102 atoms): 2,400 to 4,278 s each on 16 vCPUs (AMD EPYC, Intel Xeon).", "r²SCAN+rVV10 relaxation in VASP, 6 runs (100 to 102 atoms): 648 to 3,742 s each on 16 vCPUs (AMD EPYC, Intel Xeon).", "r²SCAN response to a field in VASP, 4 runs (100 to 102 atoms): 1,314 to 3,259 s each on 16 vCPUs (AMD EPYC, Intel Xeon).", "r²SCAN+rVV10 force constants in VASP, 4 runs (100 to 102 atoms): 1,707 to 2,786 s each on 16 vCPUs (AMD EPYC).", "r²SCAN+rVV10 elastic constants in VASP, 6 runs (100 to 102 atoms): 2,657 to 3,954 s each on 16 vCPUs (AMD EPYC).", "HSE06 levels in VASP, 4 runs (100 to 102 atoms): 291 to 449 s each on 16 vCPUs (AMD EPYC, Intel Xeon).", "r²SCAN optical spectrum in VASP, 4 runs (100 to 102 atoms): 1,619 to 2,781 s each on 16 vCPUs (AMD EPYC)."]}